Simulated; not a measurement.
{"material": "amorphous La₇₅Mg₂₅ oxynitride with 13% N", "nominal_atomic_percent": {"La": 32.74, "Mg": 10.91, "N": 7.33, "O": 49.03}, "how_its_cells_were_made": "The learned potential PET-MAD-S 1.6 cooled 6 melts of about 101 atoms (starting temperature 3400 to 3900 K) at 76 to 87 K/ps, with its pressure corrected to DFT's, to 45% of their starting temperature, and then to 300 K in a few ps. VASP, in r²SCAN+rVV10 without spin, then relaxed each glass's atoms and volume at 0 K. Springs kept the hot anions from pairing. So fast a quench leaves more disorder than a real glass has, and the composition may really crystallise or unmix.", "cell": "Number 1 of 6. One cell's values scatter about the glass's.", "atoms_in_the_cell": {"La": 33, "Mg": 11, "N": 7, "O": 50}, "structure": {"method": "A learned potential's quench, last relaxed in r²SCAN+rVV10 by our DFT code.", "cubic_cell_side_angstrom": 11.817, "positions_angstrom": {"La": [[0.36, 6.0, 1.82], [3.65, 8.0, 2.6], [0.29, 10.31, 4.19], [6.28, 6.32, 10.33], [5.72, 4.39, 5.14], [7.05, 1.41, 6.76], [6.6, 10.31, 8.42], [0.6, 3.46, 8.75], [0.87, 0.6, 11.07], [2.96, 3.47, 11.64], [3.46, 5.93, 8.02], [8.21, 5.62, 7.18], [5.81, 7.76, 6.01], [6.8, 6.04, 2.21], [0.76, 4.78, 5.47], [3.3, 9.39, 10.97], [9.09, 8.23, 9.62], [0.04, 9.4, 0.63], [9.21, 3.88, 3.76], [6.5, 9.57, 0.6], [0.75, 1.98, 3.2], [2.89, 1.92, 6.22], [9.12, 0.99, 9.56], [9.63, 4.55, 10.96], [3.5, 0.26, 1.75], [9.76, 0.38, 1.42], [6.87, 2.55, 0.7], [4.04, 10.71, 5.19], [7.18, 10.35, 3.79], [9.59, 7.55, 4.31], [0.72, 6.94, 10.1], [1.95, 9.71, 7.8], [4.43, 0.76, 9.72]], "Mg": [[11.1, 10.51, 9.21], [1.96, 7.73, 5.11], [3.11, 4.88, 3.24], [6.13, 1.65, 3.79], [9.44, 0.48, 4.9], [9.93, 3.11, 6.8], [9.3, 7.52, 1.2], [3.41, 6.42, 0.11], [11.42, 0.75, 7.11], [11.23, 7.26, 7.16], [9.81, 9.83, 6.78]], "N": [[5.66, 5.65, 7.15], [1.9, 7.8, 0.46], [9.0, 10.47, 8.61], [0.21, 11.31, 2.0], [6.75, 1.02, 9.07], [3.56, 11.47, 7.6], [6.87, 3.43, 2.9]], "O": [[7.94, 3.49, 6.11], [3.9, 5.39, 10.35], [6.82, 8.0, 8.64], [8.01, 8.34, 2.58], [11.62, 4.22, 3.28], [9.31, 5.74, 2.2], [0.16, 2.55, 6.46], [8.54, 5.88, 9.49], [5.15, 2.12, 5.52], [5.14, 7.24, 0.6], [10.43, 11.06, 11.21], [6.29, 10.23, 6.1], [9.21, 2.24, 11.78], [4.78, 5.88, 3.54], [5.46, 10.3, 10.49], [2.72, 7.92, 9.2], [1.11, 10.19, 10.07], [9.53, 1.16, 6.73], [2.31, 2.2, 9.8], [11.71, 10.68, 6.85], [2.53, 3.98, 7.16], [11.02, 8.12, 2.44], [5.29, 8.86, 3.98], [0.61, 5.84, 7.88], [1.87, 6.3, 3.83], [1.73, 1.99, 1.12], [0.08, 7.92, 5.48], [9.33, 7.78, 6.76], [4.24, 9.9, 1.36], [3.42, 7.94, 6.41], [10.21, 1.61, 3.52], [7.61, 11.44, 1.55], [2.51, 3.36, 4.29], [7.18, 4.73, 0.02], [0.32, 4.62, 10.87], [7.6, 0.68, 4.56], [9.96, 3.41, 8.81], [4.68, 1.92, 0.32], [7.83, 7.85, 11.62], [7.54, 6.21, 4.74], [10.23, 4.95, 5.81], [9.57, 10.26, 4.79], [11.32, 8.44, 8.74], [1.93, 0.37, 4.6], [5.08, 0.06, 3.43], [2.37, 9.34, 4.1], [11.52, 0.84, 9.04], [2.98, 11.63, 11.37], [2.68, 5.14, 1.39], [10.63, 7.2, 11.55]]}}, "density": {"method": "The volume that VASP's r²SCAN+rVV10 gave after the learned potential's quench.", "known_error": "It was 4% from the measured density (root mean square) in 45 oxide glasses and dense films.", "g_per_cm3": 5.78}, "thermal_conductivity": {"method": "Calculated by the harmonic theory of Allen and Feldman, in r²SCAN+rVV10 without spin, by our plane-wave PAW DFT code. That relaxed the cell's atoms again at its volume, to 0.003 eV/Å, and found its force constants by perturbation theory, at 500 eV and Γ. They were interpolated to 4×4×4 wavevectors, with the long-ranged forces of the Born charges. A mode's diffusivity sums its couplings to the others by the heat flux, and we gave that sum's delta function a Gaussian's standard deviation of 0.84 meV, which is four spacings of the lower half of the modes. The modes have Bose–Einstein statistics, and the structure is frozen at every temperature. Anharmonicity, the long free paths of sound waves, any electrons' heat and a film's interfaces are left out.", "known_error": "It usually reads low, and it failed its check on films. For about 55 bulk oxide glasses at room temperature, it gave a median 0.8 of the measured value, and 0.65 to 1.1 for eight in ten. About a quarter of those were measured as diffusivities, which we multiplied by our own heat capacities. For 19 oxide and nitride films the median was 0.8 too, but that range was 0.5 to 1.6, and it predicted the changes between one laboratory's films no better than assuming none. In–Zn and In–Ga–Zn oxides read 0.45 to 0.75, and no oxide of Hf or Zr could be checked. Other temperatures are nearly unchecked, and the cold values can be much lower still, as Si₃N₄'s was at 100 K.", "at_300_k_w_per_m_k": 0.766, "along_x_y_and_z_at_300_k_w_per_m_k": [0.722, 0.811, 0.766], "by_temperature_w_per_m_k": {"100 K": 0.429, "150 K": 0.572, "200 K": 0.666, "250 K": 0.726, "300 K": 0.766, "400 K": 0.812, "500 K": 0.837, "600 K": 0.85}}, "dielectric_response": {"method": "Perturbation theory in r²SCAN+rVV10 by our DFT code, on a shifted 2×2×2 mesh, with the ions' part from the harmonic modes at Γ. One soft mode can dominate that part in a cell.", "known_error": "These weren't themselves checked against measurements. In 356 oxide cells both constants were a median 2% above those of a method in VASP, whose static constant erred by about 25% against measured oxides. That one was 1.6 to 1.8 times too high for five of nine films with much La or Zr, and only 0.4 to 0.6 of the four highest measured constants, those of Nb₂O₅, SrTa₂O₆, LaLuO₃ and a bismuth borate.", "electronic_dielectric_constant": 4.57, "static_dielectric_constant": 27.2, "mean_born_charges_e": {"La": 3.98, "Mg": 1.97, "N": -3.31, "O": -2.59}}, "run_times": ["r²SCAN+rVV10 relaxation, perturbation theory with a field and Allen–Feldman sums in our DFT code (101 atoms): 860 s on 16 vCPUs (AMD EPYC)."]}